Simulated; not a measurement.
{"formula": "KLiBeF4", "space_group": "P6_3", "property": "surface energy and band edges", "of": {"face": "(1 0 -1 0)", "terminations": ["F, with 2 K at 0.17 Å beneath it as cut", "LiBeF2, with F at 0.18 Å beneath it as cut"]}, "method": {"name": "r²SCAN on a slab, with HSE06 for the band edges that are marked so", "program": "dft", "known_error": "In our tests on ten faces, ionisation energies were on average 0.4 eV off in HSE06 and 0.8 in r²SCAN, and up to 1.1 and 1.7 too low (MgO), and seven faces' affinities 0.3 and 0.4 eV off on average, and up to 0.9 and 1.2; the surface energy is untested."}, "notes": ["The band edges are the crystal's own, and leave out the face's states in the gap, which either side may hold.", "The cut breaks 16.2 K–F (2.78 to 2.90 Å), 2.3 Be–F (1.55 Å) and 2.3 Li–F (1.83 Å) bonds per nm², for the two new faces together.", "The slab's two sides differ, so its energy and stress are their means, and any pair of numbers is in the order of the terminations.", "The slab is bare and stoichiometric. A learned potential (PET-OMat) chose its cut and starting positions, from which r²SCAN relaxed it, with its middle held. A reconstruction may have been missed.", "The remaining notes are on the crystal's structure and ground state.", "The gap of a halide in r²SCAN is typically 25 to 35% too narrow, by our tests."], "caution": "Some of these results are doubtful; see the notes after them.", "structure": {"cell": {"a": 5.016, "c": 8.602}, "sites": [["K", "2a", 0, 0, 0], ["Li", "2b", "1/3", "2/3", 0.1949], ["Be", "2b", "1/3", "2/3", 0.8028], ["F", "2b", "1/3", "2/3", 0.9832], ["F", "6c", 0.0395, 0.6654, 0.7472]], "relaxed_in": "r²SCAN", "starting_structure": "a calculated one from the Materials Project", "slab": {"atoms": 70, "thickness_A": 21.7, "surface_cell": {"a": 5.02, "b": 8.6, "gamma": 90.0}}}, "values": {"mean_surface_energy_J_per_m2": 0.51, "ionisation_energy_eV": [7.98, 9.05], "electron_affinity_eV": [0.18, 1.24], "ionisation_energy_hse06_eV": [9.1, 10.19], "electron_affinity_hse06_eV": [-0.11, 0.98], "filled_surface_states_above_valence_top_eV": 1.28, "mean_tensile_surface_stress_averaged_over_directions_N_per_m": 0.0, "outer_atoms_move_out_from_slab_middle_A": [{"F": -0.07}, {"F": {"least": -0.1, "greatest": 0.06}, "Li": -0.12, "Be": -0.31}]}, "ground_state": {"method": "r²SCAN", "program": "dft", "energy_above_hull_meV_per_atom": 0, "magnetic_order": "none"}, "notes_on_the_results": {"notes": ["Those differ slightly, which adds to the error of any difference between the runs, and can by itself fail a check.", "The gap is wider than any in our tests, so the band edges may be off by more than in those.", "Another cut of this face, which the learned potential puts about as low or lower, wasn't calculated to the end or failed a check."]}, "run_times": {"this_property": ["The learned potential PET-OMat, first guess at the structure, which DFT may not use (14 atoms): 8 s on 4 vCPUs (AMD EPYC).", "The learned potential PET-OMat, screening and relaxations of candidate slabs, 5 runs (at most 128 atoms): from 2.1 min (1 face) to 9.2 min (14 faces) on 16 vCPUs, summing to 18 min.", "r²SCAN single point (42 atoms, 16 k-points, cell with vacuum): 61 s on 4 vCPUs (Intel Xeon).", "r²SCAN single point (42 atoms, 121 k-points, cell with vacuum): 56 s on 16 vCPUs (Intel Xeon).", "r²SCAN single point, 7 runs: from 7 s (14 atoms, 48 k-points) to 1.9 min (84 atoms, 6 k-points, cell with vacuum) on 4 vCPUs, summing to 3.1 min.", "r²SCAN single point, 15 runs: from 10 s (14 atoms, 968 k-points) to 5.3 min (84 atoms, 55 k-points, cell with vacuum) on 16 vCPUs, summing to 15 min.", "r²SCAN relaxation in a fixed cell, 6 runs (cell with vacuum): from 17 s (42 atoms, 8 k-points, 6 steps) to 79 s (140 atoms, 4 k-points, 9 steps) on 16 vCPUs, summing to 4.3 min.", "r²SCAN single point with band energies, 3 runs (cell with vacuum): from 44 s (98 atoms, 9 k-points, bands at 16 k-points) to 1.9 min (140 atoms, 6 k-points, bands at 14 k-points) on 16 vCPUs, summing to 3.8 min.", "r²SCAN single point with band energies (14 atoms, 48 k-points, bands at 1 k-point): 7 s on 4 vCPUs (Intel Xeon).", "HSE06 single point with band energies (14 atoms, 48 k-points, bands at 2 k-points): 9 s on 16 vCPUs (AMD EPYC).", "HSE06 single point (42 atoms, 6 k-points, cell with vacuum): 35 s on 16 vCPUs (Intel Xeon).", "Together these used 12 vCPU-hours.", "These runs were for 8 cuts of its faces together."]}}